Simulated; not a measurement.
{"formula": "Sr3FeNb2O9", "space_group": "P-1", "property": "effective masses", "method": {"name": "r²SCAN+U without spin–orbit coupling or phonons, as the bare bands' conductivity masses, averaged over each edge's carriers at 300 K", "program": "The DFT code and BoltzTraP2 26.3.1"}, "notes": ["A carrier's mass is the harmonic mean over directions.", "The distance to the next band is the least at one k-point, among the states within 0.1 eV of the edge.", "The moments are held in their order, which a real crystal may have lost at 300 K. Another order, even of nearly the same energy, can halve or double a heavy mass.", "Values are capped at 50 mₑ. A heavier mass is only rough, and the interpolation's noise can make it far too light.", "These masses can depend strongly on the U, and with the same U two codes differed by a quarter in one of our tests. Real carriers in such a crystal may hop as small polarons, which are left out.", "The remaining notes are on the crystal's structure and ground state.", "In our tests on oxides, the gap in r²SCAN with a U missed measured ones by 0.5 eV on average, and was about as often too wide as too narrow.", "r²SCAN+U can choose the wrong magnetic order, or give one to a crystal that really has none.", "With a U, an order of the d orbitals can distort a crystal far more than it really does."], "caution": "Some of these results are doubtful; see the notes after them.", "structure": {"cell": {"a": 5.655, "b": 5.675, "c": 7.008, "alpha": 89.04, "beta": 88.92, "gamma": 60.55}, "sites": [["Sr", "1a", 0, 0, 0], ["Sr", "2i", 0.3359, 0.3336, 0.6669], ["Fe", "1b", 0, 0, 0.5], ["Nb", "2i", 0.3285, 0.3305, 0.1782], ["O", "1c", 0, 0.5, 0], ["O", "1d", 0.5, 0, 0], ["O", "1e", 0.5, 0.5, 0], ["O", "2i", 0.1341, 0.1788, 0.3111], ["O", "2i", 0.1776, 0.6488, 0.3297], ["O", "2i", 0.3586, 0.8542, 0.6651]], "relaxed_in": "r²SCAN+U (U = 2.5 eV on Fe)", "starting_structure": "a calculated one from the Alexandria database"}, "values": {"electron_mass_mₑ": 1.1, "electron_masses_by_direction_mₑ": {"at 12° from [11−1]": 0.67, "at 21° from [1−1−1]": 1.2, "at 16° from [1−11]": 2.4}, "electron_density_of_states_mass_mₑ": 1.3, "effective_density_of_conduction_states_at_300_K_per_cm3": 3.6e+19, "distance_to_the_next_conduction_band_of_its_spin_eV": 0.04, "hole_mass_mₑ": 6.7, "hole_masses_by_direction_mₑ": {"along [101]": 2.3, "at 24° from [1−1−1]": "over 50", "at 21° from b": "over 50"}, "hole_density_of_states_mass_mₑ": 14, "effective_density_of_valence_states_at_300_K_per_cm3": 1.3e+21, "distance_to_the_next_valence_band_of_its_spin_eV": 1.08}, "ground_state": {"method": "r²SCAN+U", "program": "dft", "energy_above_hull_meV_per_atom": 6, "magnetic_order": "antiferromagnetic"}, "notes_on_the_results": {"notes": ["Holes: 2.29 mₑ along [101], 200 at 24° from [1−1−1] and 440 at 21° from b, with a harmonic mean of 6.74. Their density-of-states mass, with all bands and valleys, is 14.2 mₑ. At the edge's own wavevector, the next band of its spin lies 1.41 eV lower. Among the states within 0.1 eV of the edge, that vertical distance falls to about 1.08 eV.", "The magnetic cell is twice as large as the crystal's primitive cell. That folds the bands, so the next band can be the same one, brought from another wavevector.", "The remaining notes are on the crystal's structure and ground state.", "The crystal's relaxation began in space group P-3m1 with 15 atoms in the primitive cell, and didn't keep that symmetry.", "The lowest calculated mixture of competing phases rests on the fitted energy of Fe, with which that metal's compounds are usually off by 0.1 eV for each of its atoms, and seldom by over 0.3. Alloys and other metal-rich compounds of Fe are left out in r²SCAN+U, and one of them might lower the mixture."], "on_the_method": {"known_error": "We have no test on magnets or on bands as narrow as its holes', whose masses depend strongly on the functional and the U, and whose real carriers often hop as small polarons."}}, "run_times": {"this_property": ["r²SCAN+U single point with band energies, 5 runs (30 atoms, 120 k-points, spin-polarised): from 68 s (bands at 74 k-points) to 4.0 min (bands at 263 k-points) on 16 vCPUs (AMD EPYC), summing to 15 min.", "BoltzTraP2, band interpolation and Boltzmann transport (30 atoms, 8 bands, 602 irreducible k-points): 11 s on 4 vCPUs (AMD EPYC).", "Together these used 4.0 vCPU-hours."]}}